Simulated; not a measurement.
{"formula": "Y2Ru2O7", "space_group": "Fd-3m", "property": "effective masses", "method": {"name": "r²SCAN without spin–orbit coupling or phonons, as the bare bands' conductivity masses, averaged over each edge's carriers at 300 K", "program": "The DFT code and BoltzTraP2 26.3.1", "known_error": "We have no test on magnets, whose masses depend strongly on the functional."}, "notes": ["The distance to the next band is the least at one k-point, among the states within 0.1 eV of the edge.", "The masses are averaged over magnetic domains.", "The moments are held in their order, which a real crystal may have lost at 300 K. Another order, even of nearly the same energy, can halve or double a heavy mass.", "The remaining notes are on the crystal's structure and ground state.", "r²SCAN can choose the wrong magnetic order, or give one to a crystal that really has none."], "caution": "Some of these results are doubtful; see the notes after them.", "values": {"electron_mass_mₑ": 1.3, "electron_density_of_states_mass_mₑ": 1.2, "effective_density_of_conduction_states_at_300_K_per_cm3": 3.3e+19, "distance_to_the_next_conduction_band_of_its_spin_eV": 0.26, "hole_mass_mₑ": 2.1, "hole_density_of_states_mass_mₑ": 2.0, "effective_density_of_valence_states_at_300_K_per_cm3": 7e+19, "distance_to_the_next_valence_band_of_its_spin_eV": 0.0}, "structure": {"origin_choice": 2, "cell": {"a": 10.149}, "sites": [["Y", "16c", 0, 0, 0], ["Ru", "16d", 0.5, 0.5, 0.5], ["O", "8a", 0.125, 0.125, 0.125], ["O", "48f", 0.4138, 0.125, 0.125]], "relaxed_in": "r²SCAN", "starting_structure": "a calculated one from the Materials Project"}, "ground_state": {"method": "r²SCAN", "program": "dft", "energy_above_hull_meV_per_atom": 0, "magnetic_order": "antiferromagnetic", "kind_of_order_is_decided_in_this_method": false}, "notes_on_the_results": {"notes": ["The gap of these bands, 0.13 eV, is well under HSE06's, 1.58, but HSE06 can overstate the gaps of such compounds, so either may be the nearer.", "The real crystal may be a metal, without these band edges.", "The magnetic cell is twice as large as the crystal's primitive cell. That folds the bands, so the next band can be the same one, brought from another wavevector.", "The remaining notes are on the crystal's structure and ground state.", "The magnetic order is undecided, since the states that were compared may fill their orbitals differently.", "In its magnetic order, a distortion shifts atoms by up to 0.02 Å, which is averaged out in the structure that is given.", "Without a U, the gap in r²SCAN of a compound with moments on an open d shell can be several times too narrow.", "The ground state leaves out spin–orbit coupling, which is strong on Ru, and can change or remove the moments, and with them the order and any gap."]}, "run_times": {"this_property": ["r²SCAN single point with band energies, 5 runs (44 atoms, 72 k-points, spin-polarised): from 76 s (bands at 18 k-points) to 9.9 min (bands at 320 k-points) on 16 vCPUs, summing to 29 min.", "BoltzTraP2, band interpolation and Boltzmann transport (44 atoms, 14 bands, 168 irreducible k-points): 3 s on 4 vCPUs (AMD EPYC).", "Together these used 7.8 vCPU-hours."]}}